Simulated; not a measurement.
{"formula": "Ra2CuBr6", "space_group": "P2_1/c", "property": "magnetic ground state among collinear orders", "method": {"name": "r²SCAN+U+rVV10 (U = 3 eV on Cu)", "program": "dft", "known_error": "It can choose the wrong order, or give one to a crystal that really has none, and on three antiferromagnets of divalent Cu in our tests, r²SCAN with a U made the strongest coupling 1.3 to 1.9 times the measured one."}, "notes": ["The moments are spins alone, and a site's is that within a sphere whose radius is about 0.4 of its atom's shortest bond.", "A label such as Br1 counts that element's sites, in the structure's order.", "The values with spin–orbit coupling rest on a further run, with no atom moved and the spins started along c. All the others leave it out.", "Nearly all the compounds of Ra from which the hull is built are copies of like elements' compounds, so a missing competing phase is likelier than usual.", "In our tests on five chlorides and bromides, the gap in r²SCAN with a U was up to 1.5 eV too narrow."], "caution": "Some of these results are doubtful; see the notes after them.", "values": {"magnetic_order": "ferromagnetic", "kind_of_order_is_decided_in_this_method": false, "net_moment_μB_per_formula_unit": 1.0, "magnetisation_T": 0.039, "site_moments_μB": {"Cu": 0.49, "Br1": 0.09, "Br3": 0.09}, "with_spin_orbit": {"sizes_of_spin_moments_μB": {"Cu": 0.49}, "net_spin_moment_μB_per_formula_unit": 1.0}, "without_it_on_the_same_k_points": {"sizes_of_spin_moments_μB": {"Cu": 0.49}, "net_spin_moment_μB_per_formula_unit": 1.0}, "list_of_orders": [{"order": "parallel spins", "energy_meV_per_magnetic_atom": 0}, {"order": "spins opposed in all of the Cu–Cu pairs at 6.85 Å and all at 7.44 Å", "energy_meV_per_magnetic_atom": 0.1}, {"order": "spins opposed in none of the Cu–Cu pairs at 6.85 Å and half at 7.44 Å", "energy_meV_per_magnetic_atom": 0.2}, {"order": "spins opposed in all of the Cu–Cu pairs at 6.85 Å and none at 7.44 Å", "energy_meV_per_magnetic_atom": 0.3}]}, "structure": {"cell": {"a": 6.852, "b": 8.542, "c": 12.182, "beta": 123.34}, "sites": [["Ra", "4e", 0.2898, 0.1072, 0.7383], ["Cu", "2a", 0, 0, 0], ["Br", "4e", 0.1658, 0.0052, 0.2361], ["Br", "4e", 0.2294, 0.6864, 0.0411], ["Br", "4e", 0.3399, 0.1544, 0.0344]], "relaxed_in": "r²SCAN+U+rVV10 (U = 3 eV on Cu)", "starting_structure": "a guess, made by putting other elements into another crystal's structure, with its cell estimated from like compounds, by learned potentials and a fit to DFT's volumes"}, "ground_state": {"method": "r²SCAN+U+rVV10", "program": "dft", "energy_above_hull_meV_per_atom": 19}, "notes_on_the_results": {"notes": ["By their coarse meshes of k-points, the list's energies can be several meV off.", "The lowest orders that were compared lie within 1 meV per magnetic atom of each other, so in this method the crystal would order only below about 10 K, if at all, unless other pairs of spins couple more strongly.", "The magnetic order is undecided, since the lowest states are too close to rank with confidence. One of them has opposed spins and no net moment, and the values are for another.", "This is the lowest state found from seven collinear starts. The list's distances and energies, per Cu, are from rougher runs with fewer k-points, on the structure relaxed from parallel spins. With the full k-points, and relaxed only where that promised a gain, the best other state lies 0.1 meV per Cu higher. In the rougher runs, an opposed order at +0.3 meV per Cu has a gap in r²SCAN+U+rVV10 that is 0.06 eV wider than parallel spins'. The list leaves out further states, from +0.3 up.", "The electrons with a U may settle in several states, and this is the lowest that a search found in this cell. A run that starts from free atoms' orbitals, with high parallel spins, ends instead in a metal. That lies 5 meV per atom above the lowest state that a search of the orbitals finds, with both on a starting guess that a learned potential had relaxed and DFT hadn't."]}}